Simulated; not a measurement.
{"conductor": "Co (fcc)", "space_group": "Fm-3m (225)", "shape": "a free-standing wire along [100]", "atoms_in_the_bare_cut's_repeat": "Co6", "nominal_diameter_nm_at_PBEsol's_lattice": 0.48, "series": ["The wires of Co (fcc) along [100]"], "about": "The ballistic conductance counts the channels that are open along the current, with the atoms at rest. It's the most that this perfect periodic structure could pass, with ideal contacts, and isn't a resistivity: a real line conducts far less once it's longer than a mean free path, and roughness can scatter its surface's states most.", "method": "Plane-wave PAW DFT in VASP, in PBEsol, r²SCAN and RPBE, at 450 eV, with the datasets Co, about 11 Å of vacuum and no dipole correction. The structure is PBEsol's, and in r²SCAN and RPBE it's scaled evenly to that method's own bulk volume, without being relaxed again. The self-consistent run, which gives the work function, has a Gaussian smearing of 0.06 eV, and k-points that span 60 Å or more. In its fixed potential we took the bands and their slopes at 87 k-points in PBEsol, on a mesh that is 5 times as fine near the Fermi level. Our own script then continued each level linearly across its cell of that mesh, found the chemical potential at 300 K, and averaged the number of open channels over the electrons' energies. The bulk's values are calculated likewise, along the same direction. The nominal diameter and cross-section are those of a cylinder that holds the conductor's atoms at the bulk's mean volume for an atom. The excess energy is at 0 K, over as much of the bulk crystal as its atoms make. 1 fΩ m² is 10⁻¹⁵ Ω m², and one quantum is 77.5 µS.", "structure_found_by": "Of the round cuts of about this diameter through the crystal, we took the one that breaks the fewest bonds for its girth, by a count of bonds and not by DFT. It keeps PBEsol's bulk lattice along its axis, in the shortest repeat. PBEsol relaxed all its atoms, both as cut and from a shaken start with no symmetry. The shaken one ended no lower, to within 4 meV, so PBEsol then relaxed the other. Longer repeats and other packings weren't searched, so it needn't be the lowest form, and a real wire might reconstruct or break up. PBEsol's relaxation has 0.1 eV of smearing, and k-points that span 80 Å or more. With those it also tried a start with parallel moments and one with mixed signs. As in the bulk, it was relaxed with moments, and the lowest state was kept. The other methods start from its moments. Each method's final run also started from larger moments, whose state is taken, with no further relaxation, if it's over 3 meV lower. PBEsol was also searched again with its final run's settings, from parallel and mixed moments, and the lowest settled state is taken if it's over 3 meV lower, in that method alone and with no further relaxation. Another magnetic order may be lower still.", "tests": "Our sums gave free electrons' exact conductance within 1% in one, two and three dimensions, but they can miscount at a node or a small gap, usually upwards, unless the mesh there is very fine. Several metals' bulk conductances are within about 1% of those that a second code, our DFT code, gave by another method, and CoSi's and CuAl2's within 3%. A finer mesh moved most tested bulks' by at most about 1%. In six wires, of Cu, Ru, Mo, NiAl, CoSi and NbAs, a cutoff of 600 eV, 5 Å more vacuum or denser k-points in the self-consistent run moved r²SCAN's conductance by at most 1.3%, its excess energy by 0.2% and its work function by 0.09 eV (2%). Two other settings matter more. ", "lab_check": "The conductance hasn't been checked against measurements. The work functions missed our check, on 24 clean faces of ten elements, in films of 1.5 nm or more, against Derry, Kern and Worth's recommended values (as arXiv:1902.07811 quotes them). On average r²SCAN's were 0.28 eV (5.9%) off, PBEsol's 0.20 eV (4.2%) and RPBE's 0.41 eV (8.7%), mostly too low, where our mark was 5%. Their changes between faces were 38 to 43% off, against a mark of 35%, though about 89% had the right sign.", "results": {"PBEsol": {"ballistic_conductance_along": {"[100]": {"in_quanta_of_2e2_over_h": 3.23, "per_area_of_the_cross_section_per_fOhm_m2": 1.39, "the_bulk's_per_fOhm_m2": 1.74, "over_the_bulk's": 0.798, "quanta_with_the_chemical_potential_shifted_by_eV": {"-0.2": 3.44, "-0.1": 3.12, "+0.1": 3.16, "+0.2": 4.09}, "percent_in_the_up_spin": 47, "conductivity_over_the_bulk's_if_all_states_had_one_lifetime": 1.13}}, "density_of_states_at_the_chemical_potential_per_eV_and_atom_of_the_conductor": 1.18, "the_bulk's_density_of_states": 1.17, "work_function_eV": 4.09, "excess_energy_eV_per_atom": 1.724, "excess_energy_per_nominal_surface_J_m2": 3.19, "moments_in_the_atoms'_spheres_muB": {"least": 1.74, "most": 1.88, "sum": 11.0}}, "r²SCAN": {"lengths_scaled_by": 1.0144, "ballistic_conductance_along": {"[100]": {"in_quanta_of_2e2_over_h": 3.62, "per_area_of_the_cross_section_per_fOhm_m2": 1.52, "the_bulk's_per_fOhm_m2": 1.26, "over_the_bulk's": 1.21, "quanta_with_the_chemical_potential_shifted_by_eV": {"-0.2": 3.02, "-0.1": 3.2, "+0.1": 3.55, "+0.2": 3.59}, "percent_in_the_up_spin": 54, "conductivity_over_the_bulk's_if_all_states_had_one_lifetime": 1.2}}, "density_of_states_at_the_chemical_potential_per_eV_and_atom_of_the_conductor": 0.802, "the_bulk's_density_of_states": 0.623, "work_function_eV": 3.83, "excess_energy_eV_per_atom": 1.596, "excess_energy_per_nominal_surface_J_m2": 2.86, "moments_in_the_atoms'_spheres_muB": {"least": 1.93, "most": 2.02, "sum": 11.94}}, "RPBE": {"lengths_scaled_by": 1.0254, "ballistic_conductance_along": {"[100]": {"in_quanta_of_2e2_over_h": 3.08, "per_area_of_the_cross_section_per_fOhm_m2": 1.26, "the_bulk's_per_fOhm_m2": 1.64, "over_the_bulk's": 0.768, "quanta_with_the_chemical_potential_shifted_by_eV": {"-0.2": 3.01, "-0.1": 2.98, "+0.1": 4.23, "+0.2": 4.93}, "percent_in_the_up_spin": 49, "conductivity_over_the_bulk's_if_all_states_had_one_lifetime": 1.18}}, "density_of_states_at_the_chemical_potential_per_eV_and_atom_of_the_conductor": 0.869, "the_bulk's_density_of_states": 1.24, "work_function_eV": 3.79, "excess_energy_eV_per_atom": 1.347, "excess_energy_per_nominal_surface_J_m2": 2.37, "moments_in_the_atoms'_spheres_muB": {"least": 1.82, "most": 1.91, "sum": 11.28}}}, "agreement_on_the_conductance_per_area": {"[100]": {"range_across_methods_as_percent_of_their_mean": 18, "it_is": "above the bulk's in some methods, and below it in others"}}, "inside_the_wire": {"about": "In PBEsol. The shares of the conductance along [100] weigh each state by its projections on the atoms' spheres, which favour d orbitals.", "a_bond_joins_atoms_of_the_ideal_cut_within_A": 2.94, "percent_of_the_bulk's_bonds_lost": 50, "mean_change_in_a_bond's_length_percent": -4.5, "widest_distance_across_between_nuclei_A": 3.7, "percent_of_atoms_that_lost_a_bond": 100, "percent_of_the_conductance_on_those": 100}, "structure_in_PBEsol": {"repeat_A": [[3.4623, 0.0, 0.0]], "currents'_directions": {"[100]": [1.0, 0.0, 0.0]}, "atoms_A": [["Co", 0.0, 3.167, 5.894], ["Co", 1.731, 4.283, 7.01], ["Co", 1.731, 4.421, 4.751], ["Co", 1.731, 2.025, 7.149], ["Co", 0.0, 3.029, 8.153], ["Co", 0.0, 5.425, 5.755]], "their_moments_muB": [1.74, 1.74, 1.87, 1.87, 1.87, 1.87]}, "run_times": ["PBEsol relaxation of a bulk crystal, in VASP, 2 runs (1 atoms): 10 to 25 s each on 16 vCPUs (AMD EPYC).", "PBEsol bands of a bulk crystal, in VASP (1 atoms): 62 s on 16 vCPUs (AMD EPYC).", "r²SCAN relaxation of a bulk crystal, in VASP, 2 runs (1 atoms): 33 to 88 s each on 16 vCPUs (AMD EPYC, Intel Xeon).", "r²SCAN bands of a bulk crystal, in VASP (1 atoms): 615 s on 16 vCPUs (Intel Xeon).", "RPBE relaxation of a bulk crystal, in VASP, 2 runs (1 atoms): 8 to 26 s each on 16 vCPUs (AMD EPYC, Intel Xeon).", "RPBE bands of a bulk crystal, in VASP (1 atoms): 93 s on 16 vCPUs (AMD EPYC).", "PBEsol relaxation of a wire, in VASP, 3 runs (6 atoms): 163 to 198 s each on 16 vCPUs (AMD EPYC, Intel Xeon).", "PBEsol single point of a wire, in VASP, 5 runs (6 atoms): 82 to 244 s each on 16 vCPUs (AMD EPYC, Intel Xeon).", "PBEsol bands of a wire, in VASP (6 atoms): 341 s on 16 vCPUs (AMD EPYC).", "PBEsol single point of a bulk crystal, in VASP (1 atoms): 39 s on 16 vCPUs (Intel Xeon).", "r²SCAN bands of a wire, in VASP (6 atoms): 1,354 s on 16 vCPUs (AMD EPYC).", "r²SCAN single point of a wire, in VASP (6 atoms): 190 s on 16 vCPUs (AMD EPYC).", "r²SCAN single point of a bulk crystal, in VASP (1 atoms): 163 s on 16 vCPUs (Intel Xeon).", "RPBE bands of a wire, in VASP (6 atoms): 310 s on 16 vCPUs (AMD EPYC).", "RPBE single point of a wire, in VASP (6 atoms): 114 s on 16 vCPUs (Intel Xeon).", "RPBE single point of a bulk crystal, in VASP (1 atoms): 52 s on 16 vCPUs (AMD EPYC)."]}